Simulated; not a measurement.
{"formula": "VMn2Co3", "space_group": "Cmmm", "property": "magnetocrystalline anisotropy and orbital moments", "method": {"name": "r²SCAN with spin–orbit coupling, in the projected form, by second variation, summed by tetrahedra, without the spins' canting", "program": "dft", "known_error": "On 20 ferromagnetic metals in our tests, given their measured structures and orders, it had the measured easy direction for 16 and the anisotropy constant within a factor of two for 10, but another order can reverse its sign. r²SCAN has no unique form for spins that can tilt. On 60 random magnets with small cells, in the DFT code but with smearing, older PAW data and coarser k-meshes, the spin–orbit part in its multicollinear form, which we trust less, differed from the projected form's by a median of 21%, and had the other sign for 6."}, "notes": ["These values belong to the calculated collinear order, which may well not be the real one, and another order would have others.", "In the calculated order, spins are opposed in all of the Co1–V pairs at 2.44 Å and in all of the Co2–V pairs at 2.47 Å. An element's sites are numbered as they come in the structure. The real crystal's pattern can be another.", "The anisotropy field is 2K/M, the magnetic hardness is √(K/μ₀M²), and the bound on the energy product is for a coercivity as large as that field.", "The anisotropy is for 0 K, and includes the dipolar energy. We haven't tested the orbital moments against measurements.", "The remaining notes are on the crystal's structure and ground state.", "r²SCAN can give a metal moments that are too large, or that the real one lacks, and can choose the wrong order.", "r²SCAN's large moments on Mn made several metals' volumes over 5% too large in our tests."], "structure": {"cell": {"a": 4.068, "b": 12.189, "c": 5.756}, "sites": [["V", "4i", 0, 0.337, 0], ["Mn", "2a", 0, 0, 0], ["Mn", "2d", 0, 0, 0.5], ["Mn", "4j", 0, 0.333, 0.5], ["Co", "4l", 0, 0.5, 0.2455], ["Co", "8n", 0, 0.1694, 0.241]], "relaxed_in": "r²SCAN", "starting_structure": "a calculated one from the Alexandria database"}, "values": {"anisotropy_constant_MJ_per_m3": 0.069, "anisotropy_energy_meV_per_magnetic_atom": 0.0051, "easy_axis": "a", "hard_axis": "c", "direction_is_clear_of_the_k_point_error": true, "anisotropy_field_T": 0.11, "magnetic_hardness_parameter": 0.18, "bound_on_the_energy_product_kJ_per_m3": 128, "spin_magnetisation_T": 1.62, "orbital_moments_μB": {"spins along a": {"V": -0.016, "Mn1": 0.012, "Mn2": 0.014, "Mn3": 0.013, "Co1": 0.045, "Co2": 0.042}, "spins along b": {"V": -0.017, "Mn1": 0.014, "Mn2": 0.015, "Mn3": 0.014, "Co1": 0.044, "Co2": 0.043}}}, "ground_state": {"method": "r²SCAN", "program": "dft", "energy_above_hull_meV_per_atom": 0, "magnetic_order": "ferrimagnetic"}, "notes_on_the_results": {"notes": ["Spin–orbit coupling is added to the collinear state by second variation. In r²SCAN the spin moments within atomic spheres are V −0.64, Mn1 3.21, Mn2 3.45, Mn3 3.39, Co1 1.50, Co2 1.44 μB. The magnetic atoms are taken to be those of V, Mn1, Mn2, Mn3, Co1 and Co2.", "The easiest direction is a. Spins along b cost 0.0051 meV per magnetic atom more, and along c, the hardest, 0.0340. The barrier between the first two is K = 0.069 MJ/m³, to within about 0.005 from the k-points and how they are summed.", "In meV per magnetic atom, the energy along b less that along a is made of +0.0022 from spin–orbit coupling in second variation with smearing, +0.0005 from removing the smearing and +0.0023 from the dipolar fields between the atoms (without a sample's shape). Half the change in each element's spin–orbit energy is V −0.0013, Mn +0.0041, Co −0.0007. That splits what two elements cause together equally between them, and would add up to the first part if second order were exact.", "Orbital moments are means over a site's atoms, projected on orthogonalised (Löwdin) atomic orbitals, in second variation, and positive where parallel to the atom's spin.", "The dipolar part is summed over the spin density of the run without spin–orbit coupling. It leaves out each atom's field on itself, taking an atom to be all the points that lie nearest to it.", "In its projected form, r²SCAN sees the spin density only along the direction that is being tested, so a tilt of the spins away from that direction has no exchange field. Symmetry lets the spins cant when they lie along some of these directions. The projected form leaves out the energy of that canting, which can exceed the whole anisotropy, and reverse its sign.", "The finest k-mesh has 2,592 points. The directions' energies are summed on it by tetrahedra, which have no smearing but converge more slowly with the k-mesh. The density, the spin and orbital moments and the elements' shares have a Gaussian smearing of 0.1 eV. The PAW data and the cutoff, of 561 eV, are the defaults of the DFT code."]}, "run_times": {"this_property": ["r²SCAN single point (12 atoms, 324 k-points, spin-polarised): 31 s on 8 vCPUs (Intel Xeon).", "NumPy and SciPy, dipolar sum over the spin density: 6 s on 8 vCPUs (Intel Xeon).", "r²SCAN single point with force-theorem magnetic anisotropy, continued from the converged state (12 atoms, 324 k-points, 2,592-point k-mesh for the non-self-consistent bands, spin-polarised): 5.2 min on 8 vCPUs (Intel Xeon).", "Together these used 47 vCPU-minutes."]}}